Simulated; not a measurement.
{"formula": "Ca2MnPtO6", "space_group": "C2/m", "property": "magnetic ordering temperature, exchange couplings and magnons", "method": {"name": "r²SCAN+U (U = 1.7 eV on Mn) fit to collinear orders' energies, with a classical Monte Carlo", "program": "The DFT code and UppASD 6.0.2", "known_error": "On oxides and fluorides with a U it was mostly too low, and came within a quarter of the measured ordering temperature for 7 of 9 in our first test but only 1 of 11 in a second, where it gave 0.1 to 2 times the measured one, and it was far too high for a ferromagnetic iodide."}, "notes": ["These values belong to the calculated collinear order, which may well not be the real one, and another order would have others.", "The couplings are from the energies of collinear orders, with the relaxed crystal held. 20 runs were made, in cells of up to 40 atoms. The k-meshes have 45 to 100 points.", "The magnons are from linear spin-wave theory without anisotropy.", "The Curie–Weiss temperature is much rougher than an ordering temperature, and can have the wrong sign where couplings compete.", "A coupling's neighbours are the number of such pairs that an atom of its first site has, on average.", "With the same couplings, quantum spins S would have mean-field and Curie–Weiss temperatures (S + 1)/S times as large as these classical ones.", "With a U the couplings and magnons may still be too strong. Classical spins order too low, which can hide that in the temperature.", "The values leave out spin–orbit coupling.", "The remaining notes are on the crystal's structure and ground state.", "In our tests on oxides, the gap in r²SCAN with a U missed measured ones by 0.5 eV on average, and was about as often too wide as too narrow.", "r²SCAN+U can choose the wrong magnetic order, or give one to a crystal that really has none."], "caution": "The crystal's structure or ground state is in some doubt; see the notes after the results.", "values": {"neel_temperature_K": 69, "mean_field_temperature_K": 91, "curie_weiss_temperature_K": 88, "model_keeps_the_order": true, "magnon_bandwidth_meV": 31, "fastest_magnon_speed_km_per_s": 1.5, "slowest_magnon_speed_km_per_s": 1.2, "mean_spins_with_what_they_induce_μB": {"Mn": 3.0}, "chief_couplings": [{"pair": "Mn–Mn", "distance_Å": 5.35, "neighbours": 2, "spins": "opposed", "J_meV": -0.53}, {"pair": "Mn–Mn", "distance_Å": 5.35, "neighbours": 4, "spins": "half opposed", "J_meV": 0.24}, {"pair": "Mn–Mn", "distance_Å": 5.4, "neighbours": 4, "spins": "half opposed", "J_meV": 0.42}, {"pair": "Mn–Mn", "distance_Å": 5.46, "neighbours": 2, "spins": "opposed", "J_meV": -0.33}, {"pair": "Mn–Mn", "distance_Å": 7.58, "neighbours": 2, "spins": "parallel", "J_meV": 2.73}, {"pair": "Mn–Mn", "distance_Å": 7.64, "neighbours": 4, "spins": "parallel", "J_meV": 4.11}]}, "structure": {"cell": {"a": 9.286, "b": 5.345, "c": 5.46, "beta": 125.33}, "sites": [["Ca", "4i", 0.2506, 0, 0.7642], ["Mn", "2a", 0, 0, 0], ["Pt", "2d", 0, 0.5, 0.5], ["O", "4i", 0.2419, 0, 0.3399], ["O", "8j", 0.0576, 0.2462, 0.8159]], "relaxed_in": "r²SCAN+U (U = 1.7 eV on Mn)", "starting_structure": "a calculated one from the Alexandria database"}, "ground_state": {"method": "r²SCAN+U", "program": "dft", "energy_above_hull_meV_per_atom": 69, "magnetic_order": "antiferromagnetic", "kind_of_order_is_decided_in_this_method": false}, "notes_on_the_results": {"notes": ["They are fitted to E = −Σ J e·e over pairs of unit vectors, so a positive J favours parallel spins. There are 7 couplings, out to 9.3 Å, which take in those of longer bonds. Of the couplings, 1 is too small to tell from none, and taken as none. The fit has no separate term for one bond within that reach, at 9.27 Å, so its coupling is either missing or taken in by others. The fit misses the energies by 0.04 meV per spin, where those energies span 23 meV per spin.", "All of one atom's couplings add up to: Mn +23.6 meV. In such a sum each counts as positive where it favours this order. In the model, parallel spins lie 0.39 meV per spin above this order, with the structure held.", "In the model this order is stable against every small turn, so no spiral, canting or other order lies lower.", "The remaining notes are on the crystal's structure and ground state.", "The magnetic order is undecided, since the lowest states are too close to rank with confidence.", "The gap depends on the order: in r²SCAN+U and on the same k-points, another state, with a net moment of 3.0 μB per formula unit, has a gap that is 0.17 eV narrower."]}, "run_times": {"this_property": ["r²SCAN+U single point, 20 runs (spin-polarised): from 11 s (20 atoms, 100 k-points) to 84 s (40 atoms, 48 k-points) on 16 vCPUs, summing to 8.4 min.", "UppASD, classical Heisenberg Monte Carlo temperature scan with the model's ground state and spin waves (2 spins and 18 couplings per cell, supercells of some thousands of spins): 21 s on 16 vCPUs (AMD EPYC).", "Together these used 2.3 vCPU-hours."]}}